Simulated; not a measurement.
{"formula": "CuP2Se", "space_group": "Pbca", "property": "point defect", "of": {"defect": "N on Se's site"}, "method": {"name": "HSE06 supercell at one k-point, with the atoms held where r²SCAN+rVV10 left them after a search in PBEsol, and corrected for its size", "program": "VASP 6.6.1, with our DFT code for the band gap and the permittivities, and pydefect 0.10.1 for the correction"}, "notes": ["Charges from +1 to −1 were calculated, in a supercell of 128 atoms whose images lie 12.9 Å apart. There, at one mean-value k-point, away from Γ, VASP relaxed nine defect structures with PBEsol, and then, with r²SCAN+rVV10, the best at each charge that the defect held. A relaxation stops, often at its first step in the second functional, once it is predicted to gain under 4 meV more in the first or 8 meV in the second, and that gain is counted. One that runs out of steps may have up to 50 meV left. The size correction (after Kumagai and Oba) uses a static permittivity of 10.3 to 14.8 by axis.", "Only the nearest neighbours are listed, so longer bonds may be left out.", "The remaining notes are on the crystal's structure and ground state.", "r²SCAN+rVV10 puts Cu's and Ag's filled d levels too high, so such a compound's gap is typically 0.6 to 1.1 eV too narrow, and can close."], "caution": "Some of these results are doubtful; see the notes after them.", "values": {"host_band_gap_eV": 1.46, "stable_charges": [0, -1], "transition_levels": [{"charges": "0/-1", "above_valence_band_eV": 0.64, "below_conduction_band_eV": 0.82}]}, "structure": {"cell": {"a": 5.596, "b": 6.492, "c": 16.638}, "sites": [["Cu", "8c", 0.1613, 0.0742, 0.1205], ["P", "8c", 0.1975, 0.7161, 0.4072], ["P", "8c", 0.1959, 0.52, 0.996], ["Se", "8c", 0.0095, 0.7447, 0.6807]], "relaxed_in": "r²SCAN+rVV10", "starting_structure": "a calculated one from the Materials Cloud three-dimensional crystals database, as copied in the data set Massive Atomic Diversity"}, "ground_state": {"method": "r²SCAN+rVV10", "program": "our DFT code", "energy_above_hull_meV_per_atom": 0, "magnetic_order": "none"}, "notes_on_the_results": {"notes": ["VASP then ran HSE06 on three of the defect's structures and on the perfect cell, with the atoms held. Those are the states that were stable in r²SCAN or might become so, and the hybrid hasn't tested any other charge. The valence-band top is the perfect cell's highest level, moved by r²SCAN's step from its k-point to the true top, and the gap of 1.5 eV is HSE06's by our DFT code.", "As the Fermi level rises through the gap, the defect's charge goes from 0 to −1. (0/−1) lies 0.64 eV above the valence-band top and 0.82 eV below the conduction-band bottom. No positive state was found to be stable in the gap (though the crossing (+1/0) lies only 0.11 eV inside the valence band).", "Counting from the valence-band top, the study from r²SCAN+rVV10's energies, in the same gap, has (0/−1) at 0.74 eV.", "At a charge of −1, it has 1 P at 1.60 Å and 2 Cu at 1.98 to 2.02 Å, where Se had 1 P at 2.29 Å and 2 Cu at 2.40 to 2.45 Å, and lies 0.5 Å off the site. At a charge of 0, with one unpaired electron and 40% of the atoms' spin on one N, it has 1 P at 1.61 Å and 2 Cu at 1.97 Å, where Se had 1 P at 2.29 Å and 2 Cu at 2.40 to 2.45 Å, and lies 0.7 Å off the site.", "At a charge of −1, HSE06 leaves a force of 0.8 eV/Å, net of any in the perfect cell, on an atom, so that state might gain up to some tenths of an eV by relaxing.", "At a charge of +1 at least one starting structure didn't settle, or rearranged the whole cell, and is left out."], "on_the_method": {"known_error": "Only two deep acceptors' levels were checked, which were 0.06 and 0.13 eV deeper than measured."}}, "run_times": {"this_property": ["Our DFT code, r²SCAN single point (32 atoms, 18 k-points): 38 s on 4 vCPUs (Intel Xeon).", "Our DFT code, r²SCAN single point (32 atoms, 72 k-points): 14 s on 16 vCPUs (AMD EPYC).", "Our DFT code, r²SCAN single point with band energies, 3 runs (32 atoms, 40 k-points): from 19 s (bands at 23 k-points) to 37 s (bands at 79 k-points) on 16 vCPUs (AMD EPYC), summing to 80 s.", "Our DFT code, HSE06 single point with band energies (32 atoms, 30 k-points, bands at 4 k-points): 69 min on 32 vCPUs (AMD EPYC).", "Our DFT code, r²SCAN single point with band energies (32 atoms, 36 k-points, bands at 4 k-points): 17 s on 16 vCPUs (AMD EPYC).", "Our DFT code, r²SCAN DFPT Γ-point phonons, permittivity and Born charges with their ground state (32 atoms, 40 k-points, further k-points of its own for the field's response): 4.0 min on 16 vCPUs (AMD EPYC).", "pydefect, finite-size charge corrections, 10 runs: 2 to 3 s each on 4 vCPUs, summing to 23 s.", "Its runs, timed or not, include those on the perfect crystal, and the semilocal search for the defect's structures."]}}